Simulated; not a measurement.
{"formula": "Au2O3", "space_group": "Fdd2", "property": "band gap under pressure", "method": {"name": "r²SCAN, from cells of slightly less and more volume with the shape and atoms relaxed, at 0 K", "program": "dft", "known_error": "In our tests of r²SCAN on nine mostly stiff crystals without moments, the gap's dE/d ln V was on average 1.0 eV from the measured one and its dE/dP 7 meV per GPa, though a soft crystal's error per GPa can be many times that."}, "notes": ["The slopes leave out spin–orbit coupling, which can change them.", "The remaining notes are on the crystal's structure and ground state.", "In our tests on compounds of Rh, Ir, Pd, Pt or Au with oxygen or a halogen, the gap in r²SCAN was typically 30 to 50% narrower than HSE06's, which may itself be too wide."], "structure": {"cell": {"a": 10.539, "b": 12.871, "c": 3.907}, "sites": [["Au", "16b", 0.1168, 0.2045, 0], ["O", "8a", 0, 0, 0.0648], ["O", "16b", 0.0188, 0.3321, 0.1348]], "relaxed_in": "r²SCAN", "starting_structure": "a measured one from the Crystallography Open Database"}, "values": {"gap_slope_with_pressure_meV_per_GPa": 13.4, "gap_slope_with_log_volume_eV": -1.24, "least_direct_gap_slope_with_log_volume_eV": -1.94, "hydrostatic_bulk_modulus_GPa": 92.7}, "ground_state": {"method": "r²SCAN", "program": "dft", "energy_above_hull_meV_per_atom": 0, "band_gap_eV": 1.3, "band_gap_with_spin_orbit_eV": 1.28, "magnetic_order": "none"}, "notes_on_the_results": {"notes": ["With 2% less and more volume (steps of 0.02 in ln V), and the shape and atoms relaxed, the pressure changes by +1.97 and −1.74 GPa, which is a bulk modulus of 92.7 GPa. Each 1% of volume changes a by 0.05%, b by 0.09% and c by 0.86%.", "The r²SCAN gap changes by +25 meV when squeezed and by −24 meV when stretched, so dE/d ln V is −1.24 eV and dE/dP is 13.4 meV per GPa.", "The least direct gap changes by +40 meV when squeezed and by −37 meV when stretched, so its dE/d ln V is −1.94 eV and its dE/dP is 20.9 meV per GPa."]}, "run_times": {"this_property": ["r²SCAN relaxation in a fixed cell, 6 runs (10 atoms, 375 k-points): from 7 s (1 step) to 13 s (4 steps) on 16 vCPUs (AMD EPYC), summing to 65 s.", "r²SCAN single point with band energies, 3 runs (10 atoms, 81 k-points, bands at 49 k-points): 11 to 12 s each on 4 vCPUs (AMD EPYC), summing to 34 s.", "Together these used 20 vCPU-minutes."]}}